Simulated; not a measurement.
{"formula": "YbAgGe", "space_group": "P-62m", "property": "relaxed structure and ground state", "method": {"name": "r²SCAN0", "program": "dft", "in_general": "The crystal is relaxed with density functional theory in a plane-wave PAW code, using r²SCAN0, a hybrid of r²SCAN with a quarter of exact exchange, with spin. DFT starts from a learned potential's guess (PET-MAD or PET-OMat) where that lies near the starting structure, and from the starting structure too where the guess goes far. A few collinear magnetic orders are tried wherever a moment survives, and the relaxation keeps the starting symmetry unless such an order lowers it. All this is at 0 K, for perfectly ordered crystals, without zero-point energy, spin–orbit coupling, a Hubbard U or long-range dispersion forces. Here r²SCAN relaxes each crystal first and searches its magnetic orders. r²SCAN0 then relaxes it again on a coarser k-mesh, and its energy is corrected to the usual mesh by the change that r²SCAN shows between the two. In HSE06, where we tested it, that leaves an error of about 2 meV per atom in an insulator, and up to 20 in a metal. Where both functionals give a crystal no moments and a gap of over 0.15 eV, and r²SCAN shows that the coarser mesh displaces its structure, that is corrected in the same way."}, "notes": ["Yb's 4f electrons are in the valence. Functionals often place such levels poorly, and we haven't tested r²SCAN0 on them."], "caution": "Some of these results are doubtful; see the notes after them.", "values": {"volume_Å3_per_atom": 19.84, "density_g_per_cm3": 9.86, "formation_energy_eV_per_atom": -0.62, "magnetic_order": "ferromagnetic", "net_spin_moment_μB_per_formula_unit": 1.0, "largest_atomic_spin_moment_μB": 1.0}, "structure": {"cell": {"a": 7.045, "c": 4.155}, "sites": [["Yb", "3f", 0.4157, 0, 0], ["Ag", "3g", 0.7486, 0, 0.5], ["Ge", "1a", 0, 0, 0], ["Ge", "2d", "1/3", "2/3", 0.5]], "relaxed_in": "r²SCAN0", "starting_structure": "a measured one from the Crystallography Open Database", "before_relaxation": {"space_group": "P-62m", "cell": {"a": 7.052, "c": 4.139}, "sites": [["Yb", "3f", 0.4184, 0, 0], ["Ag", "3g", 0.7499, 0, 0.5], ["Ge", "1a", 0, 0, 0], ["Ge", "2d", "1/3", "2/3", 0.5]]}}, "measured": ["Measured at an unlisted temperature: a = 7.052 Å and c = 4.139 Å (Zeitschrift für Kristallographie 212, 58, 1997; COD 8103393). The relaxed volume is 0.2% larger. In the measured cell, the relaxed fractional coordinates put every atom within 0.02 Å of its measured place."], "notes_on_the_results": {"notes": ["Relaxed YbAgGe: space group P-62m, 9 atoms in the primitive cell, 19.84 Å³ per atom, 9.86 g/cm³", "Neighbours: Yb has 5 Ge (1 at 2.93 and 4 at 2.97 Å) and 6 Ag (2 at 3.13 and 4 at 3.29 Å). Ag has 4 Ge (2 at 2.68 and 2 at 2.73 Å), 2 Ag at 3.07 Å and 6 Yb (2 at 3.13 and 4 at 3.29 Å). Ge1 has 6 Ag at 2.73 Å and 3 Yb at 2.93 Å. Ge2 has 3 Ag at 2.68 Å and 6 Yb at 2.97 Å. The shortest Yb–Yb distance is 3.67 Å.", "Formation energy: −0.620 eV per atom, from fcc Yb (space group Fm-3m), fcc Ag (space group Fm-3m) and Ge (space group Fd-3m).", "Magnetism: ferromagnetic, with a net moment of 1.00 μB per formula unit (μ₀M = 0.196 T). The moments within atomic spheres, whose radii are about 0.4 of each atom's shortest bond and so grow with it, are Yb 1.00 μB. This order is the lowest that a search in r²SCAN found from seven collinear starts. r²SCAN0 didn't give both parallel and opposed spins in states that can be compared, so no energy between orders is given. In r²SCAN itself, the best order with opposed spins lies 0.6 meV per Yb above parallel spins.", "r²SCAN0 began from r²SCAN's result, and ran on a coarser k-mesh. r²SCAN makes this crystal a metal, unlike r²SCAN0, so it can't correct the energy for that mesh, which may leave it off by a few meV per atom.", "r²SCAN had relaxed the crystal to 20.61 Å³ per atom.", "Band gap (r²SCAN0): no result, since the search for the band edges couldn't be completed."]}, "run_times": {"this_calculation": ["r²SCAN single point, 15 runs: from 16 s (9 atoms, 225 k-points, light settings) to 8.3 min (9 atoms, 576 k-points, spin-polarised) on 4 vCPUs, summing to 44 min.", "r²SCAN single point, 4 runs (spin-polarised): from 86 s (18 atoms, 162 k-points, light settings) to 7.1 min (9 atoms, 576 k-points) on 16 vCPUs, summing to 19 min.", "r²SCAN single point (18 atoms, 288 k-points, spin-polarised): 10 min on 32 vCPUs (AMD EPYC).", "r²SCAN relaxation (9 atoms, 225 k-points, spin-polarised, 6 steps): 3.1 min on 16 vCPUs (Intel Xeon).", "r²SCAN single point, with its SCF unconverged (18 atoms, 288 k-points, spin-polarised): 6.5 min on 16 vCPUs (AMD EPYC).", "r²SCAN0 single point, 3 runs (9 atoms): from 82 s (96 k-points) to 7.2 min (96 k-points, spin-polarised) on 16 vCPUs (AMD EPYC), summing to 13 min.", "r²SCAN0 single point, with its SCF unconverged, 2 runs (9 atoms, 96 k-points, spin-polarised): 64 s to 3.3 min each on 16 vCPUs (AMD EPYC).", "r²SCAN0 relaxation (9 atoms, 96 k-points, spin-polarised, 6 steps): 10 min on 16 vCPUs (AMD EPYC).", "r²SCAN single point with band energies (9 atoms, 588 k-points, bands at 134 k-points, spin-polarised): 65 s on 16 vCPUs (AMD EPYC).", "r²SCAN0 single point with band energies, with its SCF unconverged, 2 runs (9 atoms, 112 k-points, bands at 7 k-points, spin-polarised): 68 s to 2.3 min each on 16 vCPUs (AMD EPYC).", "Together these used 25 vCPU-hours."]}}